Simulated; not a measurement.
{"material": "I4/mmm MoSi₂(001) on Pnma Ni₂Si(100)", "family": "joints between two conductors", "design": {"substrate": "Ni2Si", "film": "MoSi2", "fit": 1}, "method": "One abrupt interface between two stoichiometric slabs in vacuum, at 0 K, with the film strained to the substrate. Indices are on the axes of each space group's standard setting. Each crystal was relaxed beforehand in r²SCAN+rVV10 in VASP. The learned potential PET-MAD ranked its faces and endings, and with D3 chose the arrangement, and but for magnetic metals and some other magnets set the film's thinning and inner displacements and each slab's far face, which DFT holds as they are. r²SCAN+rVV10 in our DFT code (PAW, 480 eV, dipole correction) relaxed up to 6 Å on each side of the interface, and the same atoms of each slab alone, for up to three pairs of endings. The values are those of the pair with the highest work of separation less the cost of its two cuts, which is the potential's less what the bare slabs gain in DFT.", "check_against_measurements": {"summary": "The works were compared with published values for 30 pairs. The 6 pairs of solid elements, whose values rest on estimated surface energies, were 0.27 J/m² off (root mean square), but the 24 of a metal on a carbide, nitride or boride, mostly measured as liquid drops and then raised by 28% (the median by which the solid metals' calculated surface energies exceed their liquids' measured surface tensions), were 1.3 J/m² too high on average, and their differences hardly beat predicting none (1.15 against 1.26 J/m²). The work functions of 41 faces, nearly all of elements, were 0.31 eV off, and 0.11 eV too low on average. Works between other compounds, and the distance, are unchecked. About a fifth of the library was added after this comparison: most of its magnets, ordered alloys and semimetals, every crystal of over 24 atoms, and those with Pr, Nd or a noble gas.", "properties": {"work of separation": {"bar": "missed, with an error in a change of 1.18 J/m², against a bar of 0.45 and 1.44 for predicting no change", "least_change_taken_as_resolved": "1.45 J/m²"}, "contact potential": {"bar": "missed, with an error in a change of 0.41 eV, against a bar of 0.30 and 0.82 for predicting no change", "least_change_taken_as_resolved": "0.45 eV"}}}, "warnings": ["Nothing tests how far the two crystals would react in time, or whether this interface could be grown. Other faces, endings or oxygen contents can give very different values."], "substrate": {"formula": "Ni2Si", "space_group": "Pnma", "lattice_lengths_A": [4.913, 3.698, 6.996], "face": "(100)", "cells_in_the_ending": 1, "outer_planes_before_relaxing": "Ni, Ni at 0.4 Å, NiSi at 1.1 Å, NiSi at 1.7 Å", "on_the_relaxed_bare_face": "each element's outermost atom lies at a depth of 0.0 Å for Ni and 0.8 Å for Si", "bare_work_function_eV": 4.58}, "film": {"formula": "MoSi2", "space_group": "I4/mmm", "lattice_lengths_A": [3.198, 3.198, 7.817], "face": "(001)", "cells_in_the_ending": 1, "outer_planes_before_relaxing": "Si, Mo at 1.3 Å, Si at 2.6 Å", "on_the_relaxed_bare_face": "each element's outermost atom lies at a depth of 0.0 Å for Si and 1.2 Å for Mo", "note": "The lattice lengths are the unstrained crystal's, and the bare levels the strained film's.", "bare_work_function_eV": 4.6}, "fit": "5 cells of MoSi₂(001) on 2 of Ni₂Si(100), with [2-10] along [001], in 51.7 Å² and 105 atoms; the film is strained by +3.4% and −2.2% in the plane and +0.2% along its normal", "values": {"work_of_separation_J_per_m2": 4.28, "shortest_distance_across_A": 2.19, "contact_potential_eV": 0.02}, "standard_errors": {}, "definitions": {"work_of_separation_J_per_m2": "The energy to part the interface into two relaxed slabs, with the film still strained.", "shortest_distance_across_A": "The shortest distance between an atom of the substrate and one of the film.", "contact_potential_eV": "The film's work function less the substrate's, on the bare faces that join."}, "search": ["the learned potential PET-MAD, with D3's dispersion, relaxed 30 placings of 3 pairs of endings, and has a work of separation of 4.50 J/m² for this one", "Ni₂Si ends, before relaxing and in one cell of its face, in Ni, Ni at 0.4 Å, NiSi at 1.1 Å, NiSi at 1.7 Å", "MoSi₂ ends, before relaxing and in one cell of its face, in Si, Mo at 1.3 Å, Si at 2.6 Å"], "other_endings": ["in the same DFT with Ni₂Si ending in Ni, NiSi at 0.7 Å, NiSi at 1.3 Å, Ni at 2.0 Å, which ranks 0.68 J/m² behind: contact potential −0.24 eV and work of separation 3.51 J/m², with a bare work function of 4.84 eV for Ni₂Si and Si–Ni nearest across (its joined cell's furthest atom, of Ni, moved 0.63 Å)", "in the same DFT with Ni₂Si ending in NiSi, NiSi at 0.7 Å, Ni at 1.4 Å, Ni at 1.8 Å, which ranks 1.13 J/m² behind: contact potential −0.08 eV and work of separation 3.15 J/m², with a bare work function of 4.68 eV for Ni₂Si and Si–Ni nearest across (its joined cell's furthest atom, of Ni, moved 1.32 Å; less sure, for a rearranged joined cell)"], "bonding": "shortest distance across 2.19 Å (Si–Ni, the film's atom first); contacts within 1.17 times their covalent radii and 0.7 Å of both atoms' shortest: Si–Ni 29.0 per nm² at 2.19–2.64 Å, Si–Si 1.9 per nm² at 2.48 Å, Mo–Ni 7.7 per nm² at 2.61–2.94 Å", "structure": {"cell_A": [[0.0, 6.996, 0.0], [-7.396, 0.0, 0.0], [0.0, 0.0, 35.84]], "symbols": "Ni Si Si Ni Ni Ni Ni Si Si Ni Ni Ni Ni Si Si Ni Ni Ni Ni Si Si Ni Ni Ni Ni Si Si Ni Ni Ni Ni Si Si Ni Ni Ni Ni Si Si Ni Ni Ni Ni Si Si Ni Ni Ni Ni Si Si Ni Ni Ni Ni Si Si Ni Ni Ni Si Mo Si Si Mo Si Si Mo Si Si Mo Si Si Mo Si Si Mo Si Si Mo Si Si Mo Si Si Mo Si Si Mo Si Si Mo Si Si Mo Si Si Mo Si Si Mo Si Si Mo Si", "substrate_atoms": 60, "positions_from_the_learned_potential_A": [[-2.77, 0.46, 6.64], [-2.77, 2.73, 6.73], [-0.92, 6.28, 7.11], [-0.92, 3.98, 7.24], [-0.92, 1.61, 7.8], [-2.77, 5.44, 8.2], [-2.77, 3.05, 9.0], [-2.77, 0.75, 8.96], [-0.92, 4.26, 9.51], [-0.92, 6.56, 9.59], [-0.93, 1.97, 10.29], [-2.77, 4.97, 10.7], [-2.77, 0.42, 11.27], [-2.77, 2.7, 11.48], [-0.92, 6.2, 11.88], [-0.92, 3.92, 12.07], [-0.91, 1.47, 12.7], [-2.79, 5.46, 13.09], [-2.77, 3.02, 13.76], [-2.78, 0.74, 13.79], [-0.92, 4.23, 14.36], [-0.93, 6.55, 14.38], [-0.88, 1.98, 15.16], [-2.75, 4.92, 15.51], [-2.77, 0.42, 16.04], [-2.77, 2.68, 16.38], [-0.93, 6.2, 16.59], [-0.95, 3.89, 16.99], [-0.97, 1.39, 17.6], [-2.76, 5.52, 17.86], [-6.47, 0.46, 6.64], [-6.47, 2.73, 6.73], [-4.62, 6.28, 7.11], [-4.62, 3.98, 7.24], [-4.62, 1.61, 7.8], [-6.47, 5.44, 8.2], [-6.47, 3.05, 9.0], [-6.47, 0.75, 8.96], [-4.62, 4.26, 9.51], [-4.62, 6.56, 9.59], [-4.62, 1.97, 10.29], [-6.47, 4.97, 10.7], [-6.47, 0.42, 11.27], [-6.47, 2.7, 11.48], [-4.62, 6.2, 11.88], [-4.62, 3.92, 12.07], [-4.64, 1.47, 12.7], [-6.46, 5.5, 13.09], [-6.47, 3.05, 13.75], [-6.46, 0.77, 13.92], [-4.62, 4.25, 14.37], [-4.62, 6.55, 14.44], [-4.65, 2.01, 15.17], [-6.48, 4.99, 15.48], [-6.42, 0.48, 16.26], [-6.48, 2.75, 16.46], [-4.59, 6.22, 16.71], [-4.62, 3.91, 16.93], [-4.43, 1.46, 17.68], [-6.52, 5.43, 17.79], [-5.82, 0.73, 29.2], [-0.64, 1.44, 27.96], [-5.82, 0.74, 26.71], [-3.6, 0.04, 25.4], [-5.82, 0.74, 24.13], [-0.64, 1.44, 22.85], [-5.79, 0.72, 21.5], [-0.63, 1.47, 20.32], [-6.19, 0.64, 18.77], [-2.86, 2.13, 29.2], [-5.08, 2.83, 27.96], [-2.86, 2.13, 26.71], [-0.64, 1.44, 25.4], [-2.86, 2.14, 24.13], [-5.08, 2.83, 22.82], [-2.86, 2.14, 21.51], [-5.08, 2.79, 20.23], [-2.73, 2.18, 18.97], [-4.34, 4.93, 29.2], [-6.56, 5.63, 27.96], [-4.34, 4.93, 26.71], [-2.12, 4.24, 25.4], [-4.34, 4.94, 24.13], [-6.56, 5.64, 22.86], [-4.34, 4.91, 21.52], [-6.56, 5.63, 20.37], [-4.53, 4.9, 19.03], [-1.38, 6.33, 29.2], [-3.6, 0.04, 27.96], [-1.38, 6.33, 26.71], [-6.56, 5.63, 25.4], [-1.38, 6.34, 24.13], [-3.61, 0.04, 22.82], [-1.41, 6.37, 21.55], [-3.59, 0.03, 20.25], [-1.16, 6.41, 19.05], [-7.3, 3.53, 29.2], [-2.12, 4.23, 27.96], [-7.3, 3.53, 26.71], [-5.08, 2.84, 25.4], [-7.3, 3.54, 24.13], [-2.12, 4.24, 22.83], [-7.29, 3.54, 21.55], [-2.12, 4.25, 20.28], [-7.32, 3.55, 19.0]], "relaxed_positions_A": [[-2.77, 0.46, 6.64], [-2.77, 2.73, 6.73], [-0.92, 6.28, 7.11], [-0.92, 3.98, 7.24], [-0.92, 1.61, 7.8], [-2.77, 5.44, 8.2], [-2.77, 3.05, 9.0], [-2.77, 0.75, 8.96], [-0.92, 4.26, 9.51], [-0.92, 6.56, 9.59], [-0.93, 1.97, 10.29], [-2.77, 4.97, 10.7], [-2.77, 0.42, 11.27], [-2.77, 2.7, 11.48], [-0.92, 6.2, 11.88], [-0.92, 3.92, 12.07], [-0.9, 1.43, 12.74], [-2.78, 5.54, 13.13], [-2.77, 3.06, 13.73], [-2.77, 0.8, 13.94], [-0.91, 4.26, 14.35], [-0.92, 6.57, 14.48], [-0.89, 2.05, 15.22], [-2.74, 4.93, 15.55], [-2.77, 0.43, 16.16], [-2.76, 2.69, 16.57], [-0.93, 6.21, 16.69], [-0.92, 3.91, 16.96], [-0.93, 1.46, 17.68], [-2.77, 5.45, 17.94], [-6.47, 0.46, 6.64], [-6.47, 2.73, 6.73], [-4.62, 6.28, 7.11], [-4.62, 3.98, 7.24], [-4.62, 1.61, 7.8], [-6.47, 5.44, 8.2], [-6.47, 3.05, 9.0], [-6.47, 0.75, 8.96], [-4.62, 4.26, 9.51], [-4.62, 6.56, 9.59], [-4.62, 1.97, 10.29], [-6.47, 4.97, 10.7], [-6.47, 0.42, 11.27], [-6.47, 2.7, 11.48], [-4.62, 6.2, 11.88], [-4.62, 3.92, 12.07], [-4.63, 1.43, 12.74], [-6.46, 5.57, 13.12], [-6.46, 3.07, 13.73], [-6.46, 0.81, 14.03], [-4.61, 4.27, 14.36], [-4.61, 6.57, 14.55], [-4.62, 2.06, 15.23], [-6.47, 4.98, 15.52], [-6.43, 0.45, 16.3], [-6.45, 2.72, 16.59], [-4.59, 6.25, 16.83], [-4.61, 3.95, 16.93], [-4.49, 1.47, 17.76], [-6.53, 5.39, 17.87], [-5.88, 0.69, 29.33], [-0.7, 1.39, 28.1], [-5.88, 0.69, 26.84], [-3.66, -0.01, 25.54], [-5.88, 0.7, 24.27], [-0.69, 1.4, 22.99], [-5.87, 0.68, 21.61], [-0.68, 1.42, 20.41], [-6.2, 0.57, 18.91], [-2.92, 2.09, 29.33], [-5.14, 2.79, 28.1], [-2.92, 2.09, 26.84], [-0.7, 1.39, 25.54], [-2.92, 2.09, 24.27], [-5.15, 2.79, 22.95], [-2.92, 2.1, 21.62], [-5.15, 2.75, 20.32], [-2.77, 2.11, 19.11], [-4.4, 4.89, 29.33], [-6.62, 5.59, 28.1], [-4.4, 4.89, 26.84], [-2.18, 4.19, 25.54], [-4.4, 4.89, 24.27], [-6.62, 5.6, 23.0], [-4.41, 4.88, 21.63], [-6.63, 5.58, 20.47], [-4.57, 4.84, 19.13], [-1.44, 6.29, 29.33], [-3.66, -0.01, 28.1], [-1.44, 6.29, 26.84], [-6.62, 5.59, 25.54], [-1.44, 6.29, 24.27], [-3.67, -0.0, 22.95], [-1.46, 6.32, 21.66], [-3.67, -0.01, 20.29], [-1.2, 6.39, 19.15], [-7.36, 3.49, 29.33], [-2.18, 4.19, 28.1], [-7.36, 3.49, 26.84], [-5.14, 2.79, 25.54], [-7.36, 3.49, 24.27], [-2.18, 4.19, 22.97], [-7.36, 3.5, 21.66], [-2.18, 4.21, 20.4], [-7.45, 3.51, 19.09]], "largest_force_eV_per_A": 0.049}, "run_times": ["structure search with the learned potential PET-MAD and D3 (105 atoms): 296 s on 16 vCPUs (AMD EPYC).", "r²SCAN+rVV10 relaxation of a slab in our DFT code, 7 runs (45 to 105 atoms): 63 to 170 s each on 16 vCPUs (Intel Xeon).", "r²SCAN+rVV10 single point of a slab in our DFT code, 7 runs (45 to 105 atoms): 45 to 565 s each on 16 vCPUs (AMD EPYC, Intel Xeon)."]}